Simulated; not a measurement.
{"formula": "ZnInGaTeS3", "space_group": "P1", "property": "infrared spectrum", "method": {"name": "r²SCAN+rVV10, from the harmonic vibrations at Γ and the Born charges, with the response to a field in r²SCAN", "program": "dft", "known_error": "In our tests of r²SCAN on 200 measured infrared and Raman lines of 41 crystals, half of the frequencies were within 1.6% and nine in ten within 7%, soft ones worst, but no intensity was compared with a measurement."}, "notes": ["By symmetry, the optical modes are 18A, seen in both Raman and infrared spectra.", "Only a few kinds of bond are examined in naming a mode's motion, so it may also stretch others.", "The lines are at their harmonic, transverse frequencies. Stability away from Γ wasn't calculated. Intensities are areas, averaged over directions and for a mole of the formula as it's written. A relative one has the largest as 100. Only the main shares of the kinetic energy are given.", "The values leave out spin–orbit coupling.", "The remaining notes are on the crystal's structure and ground state.", "The gap in r²SCAN+rVV10 is typically 20 to 30% too narrow, by our tests."], "values": {"infrared_active_lines": 18, "strongest_line_cm-1": 294, "its_intensity_km_per_mol": 573, "total_intensity_km_per_mol": 2078, "highest_polar_longitudinal_frequency_cm-1": 365, "lines": [{"frequency_cm-1": 71, "symmetry": "A", "relative_intensity": 1, "raman_active": true, "kinetic_energy": "Te 38%, In 30%"}, {"frequency_cm-1": 83, "symmetry": "A", "relative_intensity": 0, "raman_active": true, "kinetic_energy": "In 44%, Zn 34%"}, {"frequency_cm-1": 94, "symmetry": "A", "relative_intensity": 4, "raman_active": true, "kinetic_energy": "Ga 31%, In 28%, S 27%"}, {"frequency_cm-1": 99, "symmetry": "A", "relative_intensity": 1, "raman_active": true, "kinetic_energy": "Zn 33%, Ga 24%, Te 20%"}, {"frequency_cm-1": 112, "symmetry": "A", "relative_intensity": 0, "raman_active": true, "kinetic_energy": "Zn 47%, In 24%, S 22%"}, {"frequency_cm-1": 141, "symmetry": "A", "relative_intensity": 11, "raman_active": true, "kinetic_energy": "Ga 37%, S 34%, Te 15%"}, {"frequency_cm-1": 175, "symmetry": "A", "relative_intensity": 13, "raman_active": true, "kinetic_energy": "Te 40%, Zn 39%"}, {"frequency_cm-1": 181, "symmetry": "A", "relative_intensity": 4, "raman_active": true, "kinetic_energy": "Te 38%, In 33%, S 17%"}, {"frequency_cm-1": 191, "symmetry": "A", "relative_intensity": 13, "raman_active": true, "kinetic_energy": "S 32%, Te 30%, Ga 24%"}, {"frequency_cm-1": 226, "symmetry": "A", "relative_intensity": 4, "raman_active": true, "kinetic_energy": "S 46%, Ga 33%"}, {"frequency_cm-1": 240, "symmetry": "A", "relative_intensity": 28, "raman_active": true, "kinetic_energy": "S 50%, Zn 29%", "motion": "stretches Zn–S"}, {"frequency_cm-1": 246, "symmetry": "A", "relative_intensity": 12, "raman_active": true, "kinetic_energy": "S 56%, Zn 21%"}, {"frequency_cm-1": 294, "symmetry": "A", "relative_intensity": 100, "raman_active": true, "kinetic_energy": "S 78%"}, {"frequency_cm-1": 298, "symmetry": "A", "relative_intensity": 56, "raman_active": true, "kinetic_energy": "S 88%"}, {"frequency_cm-1": 321, "symmetry": "A", "relative_intensity": 59, "raman_active": true, "kinetic_energy": "S 89%", "motion": "stretches Ga–S"}, {"frequency_cm-1": 327, "symmetry": "A", "relative_intensity": 18, "raman_active": true, "kinetic_energy": "S 88%"}, {"frequency_cm-1": 337, "symmetry": "A", "relative_intensity": 19, "raman_active": true, "kinetic_energy": "S 78%, Ga 21%", "motion": "stretches Ga–S"}, {"frequency_cm-1": 341, "symmetry": "A", "relative_intensity": 19, "raman_active": true, "kinetic_energy": "S 84%", "motion": "stretches Ga–S"}]}, "structure": {"cell": {"a": 5.664, "b": 5.676, "c": 6.558, "alpha": 113.24, "beta": 113.09, "gamma": 92.3}, "sites": [["Zn", "1a", 0, 0, 0], ["In", "1a", 0.4849, 0.5231, 0.0073], ["Ga", "1a", 0.2627, 0.7867, 0.5229], ["Te", "1a", 0.8796, 0.3762, 0.3075], ["S", "1a", 0.116, 0.1196, 0.7438], ["S", "1a", 0.3606, 0.9047, 0.2647], ["S", "1a", 0.6156, 0.6595, 0.743]], "relaxed_in": "r²SCAN+rVV10", "starting_structure": "a calculated one from the Open Quantum Materials Database"}, "ground_state": {"method": "r²SCAN+rVV10", "program": "dft", "energy_above_hull_meV_per_atom": 49, "magnetic_order": "none"}, "notes_on_the_results": {"notes": ["The Born charges, as means over directions and each element's atoms, are 2.06 for Zn, 2.87 for In, 2.62 for Ga, −1.16 for Te and −2.13 for S. A line's dipole needn't follow from the mean Born charges, since their principal values run from −1.63 to −0.36 for Te and from −2.73 to −1.22 for S."]}, "run_times": {"this_property": ["r²SCAN+rVV10 finite-difference Γ-point phonons with their ground state (7 atoms, 100 k-points): 1.7 min on 16 vCPUs (AMD EPYC).", "r²SCAN DFPT permittivity and Born charges with their ground state (7 atoms, 100 k-points, further k-points of its own for the field's response): 79 s on 16 vCPUs (AMD EPYC).", "Together these used 48 vCPU-minutes."]}}